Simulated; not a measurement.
{"formula": "Ba2Au6Ge", "space_group": "P-3m1", "property": "orbital make-up of the electronic states", "method": {"name": "r²SCAN, with Löwdin's projections of the states", "program": "our DFT code", "known_error": "In our tests on 61 crystals, our DFT code and VASP agreed within 0.05 eV on a centre and 1 point on a share nine times in ten, but another choice of orbitals often changes a share by 10 to 60% of itself, and typically moves a centre by 0.1 eV, or by 0.3 for an early metal's d and 0.7 for a metal's p."}, "notes": ["Our DFT code projects the states on free atoms' orbitals, made orthogonal by Löwdin's method, and our own script averages over energy, so counts and shares are approximate.", "A shell's centre is the mean energy of the middle 80% of its filled states, over all its element's atoms, and its marks are the means around their 10% and 90% points. Its count includes its share of the bonds, so a formally empty shell has one too.", "Energies are from the Fermi level, and states are counted down to −12 eV, or −17 for Ba 5p, Ge 4s and Ge 4p. A shell may have gaps between its marks, so its centre is a mean and needn't be a level. Weight in a distant band can pull a mark far out, and the centre too.", "Densities of states are of both spins, and are converged to about 5%, except beside narrow peaks and in dips. Those at the Fermi level are averaged over about 0.1 eV, so beside a steep edge they take in its tail.", "The empty d shell of Ba is projected on for the shares, and not for the counts.", "The d shell of Ba is wide enough to take in part of the neighbours' states, so its weight at the Fermi level can be too high.", "These states are calculated without spin–orbit coupling, which would split Au 5d and Ba 5p."], "caution": "Some of these results are doubtful; see the notes after them.", "structure": {"cell": {"a": 6.398, "c": 5.954}, "sites": [["Ba", "2d", "1/3", "2/3", 0.1648], ["Au", "6i", 0.1792, 0.8208, 0.6802], ["Ge", "1a", 0, 0, 0]], "relaxed_in": "r²SCAN", "starting_structure": "a calculated one from the Alexandria database"}, "values": {"filled_shells": {"Ba 5p": {"electrons_per_atom": 6.0, "centre_eV": -13.52, "lower_mark_eV": -13.7, "upper_mark_eV": -12.6}, "Au 5d": {"electrons_per_atom": 9.8, "centre_eV": -4.25, "lower_mark_eV": -5.4, "upper_mark_eV": -2.9}, "Ge 4s": {"electrons_per_atom": 1.7, "centre_eV": -8.35, "lower_mark_eV": -9.6, "upper_mark_eV": -2.0}, "Ge 4p": {"electrons_per_atom": 3.2, "centre_eV": -3.13, "lower_mark_eV": -5.9, "upper_mark_eV": -0.6}}, "states_at_the_fermi_level_per_eV_per_atom": 0.3, "mean_states_per_eV_per_atom_in_ranges_from_the_fermi_level": {"−1.5 to 0 eV": 0.38, "−0.3 to 0 eV": 0.31, "0 to 0.3 eV": 0.35, "0 to 1.5 eV": 0.37}, "shares_at_the_fermi_level_percent": {"Ba 5d": 25, "Ge 4p": 17, "Au 5d": 14, "Ge 4s": 3, "the rest": 41}, "states_at_the_fermi_level_per_eV_per_atom_of_its_element": {"Ba 5d": 0.34, "Au 5d": 0.062, "Ge 4s": 0.069, "Ge 4p": 0.46}}, "ground_state": {"method": "r²SCAN", "program": "our DFT code", "energy_above_hull_meV_per_atom": 107, "magnetic_order": "none"}, "notes_on_the_results": {"notes": ["Within 1.5 eV of the Fermi level the density of states, per eV and atom and averaged over about 0.1 eV, is highest (0.70) at −1.45 eV. It stays above half of that from −1.63 to −0.93 eV, which reaches beyond those 1.5 eV. Within 1.5 eV of the Fermi level it is lowest (0.18) at −0.70 eV.", "The rest of the states lies in shells that aren't named, such as most elements' outer s, or in no orbital, as between the atoms. At the Fermi level it is so large that the named shells are a poor description. Most metals' empty p shells aren't projected on, so their neighbours' counts and shares take in part of that weight."]}, "run_times": {"this_property": ["Our DFT code, r²SCAN single point with density of states, 2 runs (9 atoms, 294 k-points, 1,584-point k-mesh for the density of states): 20 to 31 s each on 16 vCPUs (Intel Xeon).", "Of these, the runs added for the analysis of the shells (methods run: r²SCAN) used 8.3 vCPU-minutes.", "Of these, the runs added for the analysis of the Fermi level (methods run: r²SCAN) used 5.3 vCPU-minutes.", "A calculation may also rest on runs that weren't added for it."]}}